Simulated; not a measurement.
{"formula": "YCoPdGe2", "space_group": "I-4m2", "property": "magnetocrystalline anisotropy and orbital moments", "method": {"name": "r²SCAN with spin–orbit coupling, in the projected form, by second variation, summed by tetrahedra", "program": "dft", "known_error": "On 20 ferromagnetic metals in our tests, given their measured structures and orders, it had the measured easy direction for 16 and the anisotropy constant within a factor of two for 10, but another order can reverse its sign. r²SCAN has no unique form for spins that can tilt. On 60 random magnets with small cells, in the DFT code but with smearing, older PAW data and coarser k-meshes, the spin–orbit part in its multicollinear form, which we trust less, differed from the projected form's by a median of 21%, and had the other sign for 6. In the projected form, second variation came within 10% of self-consistent runs for 56 of the 58 of those that had both."}, "notes": ["In the calculated order, spins are opposed in all of the Co–Co pairs at 4.12 Å and in none at 5.82 Å. The real crystal's pattern can be another.", "The anisotropy is for 0 K, and includes the dipolar energy. We haven't tested the orbital moments against measurements.", "The remaining notes are on the crystal's structure and ground state.", "r²SCAN puts the magnetic metals Cr, Fe and Co too low in energy beside many of their compounds, so one that has been made can seem unstable, most of all where that element is among its competing phases.", "r²SCAN can give a metal moments that are too large, or that the real one lacks, and can choose the wrong order."], "values": {"anisotropy_constant_MJ_per_m3": 0.11, "anisotropy_energy_meV_per_magnetic_atom": 0.06, "easy_axis": "c", "hard_axis": "[110]", "direction_is_clear_of_the_k_point_error": true, "orbital_moments_μB": {"spins along c": {"Co": 0.071}, "spins along [1 −1 0]": {"Co": 0.07}}}, "structure": {"cell": {"a": 4.118, "c": 10.15}, "sites": [["Y", "2a", 0, 0, 0], ["Co", "2c", 0, 0.5, 0.25], ["Pd", "2d", 0, 0.5, 0.75], ["Ge", "4e", 0, 0, 0.3776]], "relaxed_in": "r²SCAN", "starting_structure": "a calculated one from the Alexandria database"}, "ground_state": {"method": "r²SCAN", "program": "dft", "energy_above_hull_meV_per_atom": 9, "magnetic_order": "antiferromagnetic"}, "notes_on_the_results": {"notes": ["Spin–orbit coupling is added to the collinear state by second variation. In r²SCAN the spin moments within atomic spheres are Co ±1.57 μB.", "The easiest direction is c. Spins along [1 −1 0] cost 0.060 meV per magnetic atom more, and along [110], the hardest, 0.183. The barrier between the first two is K = 0.112 MJ/m³, to within about 0.019 from the k-points and how they are summed. The order has less symmetry than the crystal, and this is for the domain whose spins are reversed by the shortest step along [1 −1 1] and kept by that along [111].", "In meV per magnetic atom, the energy along [1 −1 0] less that along c is made of +0.056 from spin–orbit coupling in second variation with smearing, +0.002 from removing the smearing and +0.002 from the dipolar fields between the atoms (without a sample's shape). Half the change in each element's spin–orbit energy is Y +0.014, Co +0.007, Pd +0.065, Ge −0.023. That splits what two elements cause together equally between them, and would add up to the first part if second order were exact.", "Orbital moments are means over a site's atoms, projected on orthogonalised (Löwdin) atomic orbitals, in second variation, and positive where parallel to the atom's spin.", "The dipolar part is summed over the spin density of the run without spin–orbit coupling. It leaves out each atom's field on itself, taking an atom to be all the points that lie nearest to it. With touching spheres as the atoms, it would be +0.001 meV per magnetic atom, in place of +0.002.", "In its projected form, r²SCAN sees the spin density only along the direction that is being tested, so a tilt of the spins away from that direction has no exchange field.", "The finest k-mesh has 2,400 points. The directions' energies are summed on it by tetrahedra, which have no smearing but converge more slowly with the k-mesh. The density, the spin and orbital moments and the elements' shares have a Gaussian smearing of 0.1 eV. The PAW data and the cutoff, of 561 eV, are the defaults of the DFT code."]}, "run_times": {"this_property": ["r²SCAN single point (10 atoms, 300 k-points, spin-polarised): 70 s on 4 vCPUs (Intel Xeon).", "NumPy and SciPy, dipolar sum over the spin density: 7 s on 4 vCPUs (Intel Xeon).", "r²SCAN single point with force-theorem magnetic anisotropy, continued from the converged state (10 atoms, 300 k-points, 2,400-point k-mesh for the non-self-consistent bands, spin-polarised): 9.9 min on 4 vCPUs (Intel Xeon).", "Together these used 45 vCPU-minutes."]}}